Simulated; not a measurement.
{"formula": "Ba3Mn2PtO9", "space_group": "R-3m", "property": "altermagnetism and spin splitting", "method": {"name": "r²SCAN+U (U = 1.7 eV on Mn)", "program": "dft", "known_error": "Its classing of a given order agreed with a second analysis for all 137 antiferromagnets in our tests, so it is as sure as the calculated order and structure."}, "notes": ["The values leave out spin–orbit coupling.", "The remaining notes are on the crystal's structure and ground state.", "In our tests on oxides, the gap in r²SCAN with a U missed measured ones by 0.5 eV on average, and was about as often too wide as too narrow.", "With spin–orbit coupling a gap in r²SCAN+U is usually too narrow, so it needn't be nearer the real one than the gap without.", "r²SCAN+U can choose the wrong magnetic order, or give one to a crystal that really has none."], "structure": {"cell": {"a": 5.663, "c": 21.804}, "sites": [["Ba", "3a", 0, 0, 0], ["Ba", "6c", 0, 0, 0.2228], ["Mn", "6c", 0, 0, 0.3793], ["Pt", "3b", 0, 0, 0.5], ["O", "9e", 0.5, 0, 0], ["O", "18h", 0.1495, 0.8505, 0.5633]], "relaxed_in": "r²SCAN+U (U = 1.7 eV on Mn)", "starting_structure": "a guess, made by putting other elements into another crystal's structure, and relaxing or resizing it with learned potentials"}, "values": {"is_altermagnet": false, "largest_spin_moment_within_a_sphere_μB": 2.6}, "ground_state": {"method": "r²SCAN+U", "program": "dft", "energy_above_hull_meV_per_atom": 7, "magnetic_order": "antiferromagnetic"}, "notes_on_the_results": {"notes": ["In the calculated order, spins are opposed in all of the Mn–Mn pairs at 3.83 Å and in all at 5.26 Å. The real crystal's pattern can be another.", "It isn't an altermagnet, since an inversion takes one spin's atoms to the other's, which makes the two spins' bands the same at every k-point. None of the orders that were searched is one."]}}